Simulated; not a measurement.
{"formula": "Y4MgZnAl2", "space_group": "R-3m", "property": "Bader charges", "method": {"name": "r²SCAN, with Bader's analysis of the density", "program": "our DFT code", "known_error": "In our tests on over 100 crystals, our DFT code's and VASP's mean charges of an element differed by 0.01 e in the median, and by about 0.3 e at most, in perchlorates, where our DFT code's match a calculation with all the electrons."}, "notes": ["Sites are numbered by element in the order of the structure's list, and are given only where an element's atoms differ by 0.05 e or more.", "A Bader charge is not an oxidation state: in a salt it's usually smaller, and in an alloy it also counts how the atoms share the space.", "Our own script averages the atoms' charges, and gives any maximum of the density on a bond between two like atoms of a non-metal or metalloid to those atoms.", "Electrons between the atoms, as in an electride, count as an atom's unless the density has a maximum there."], "values": {"mean_charges_e": {"Y": 1.33, "Mg": 0.82, "Zn": -1.37, "Al": -2.38}, "charges_of_unlike_sites_e": {"Y1": 1.38, "Y2": 1.28}, "mean_basin_volumes_Å3": {"Y": 18.7, "Mg": 12.8, "Zn": 27.2, "Al": 38.7}}, "structure": {"cell": {"a": 5.142, "c": 25.196}, "sites": [["Y", "6c", 0, 0, 0.1296], ["Y", "6c", 0, 0, 0.3802], ["Mg", "3a", 0, 0, 0], ["Zn", "3b", 0, 0, 0.5], ["Al", "6c", 0, 0, 0.2549]], "relaxed_in": "r²SCAN", "starting_structure": "a calculated one from the Alexandria database"}, "ground_state": {"method": "r²SCAN", "program": "our DFT code", "energy_above_hull_meV_per_atom": 0, "magnetic_order": "none"}, "repeats": [{"of": "Bader's analysis", "report": ["The program critic2 divided VASP's r²SCAN density of our DFT code's structure among the atoms by Bader's method.", "Bader charges, in e, as each element's mean: Y +1.32, Mg +0.75, Zn −1.37 and Al −2.33.", "Where an element's atoms differ, their charges by site are: Y1 +1.37 and Y2 +1.27."]}], "run_times": {"this_property": ["Our DFT code, r²SCAN single point with Bader charges (8 atoms, 500 k-points): 19 s on 4 vCPUs (AMD EPYC)."]}}